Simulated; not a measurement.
{"step": "Rh(CH3NC(CH2)NCH3)* → Rh* + CH3NC(CH2)NCH3*", "face": "MnP-type RhSi(011)", "about": "Part of a network of reactions for the thermal atomic layer deposition of RhSi on itself. The slab was cut from the crystal at rev-vdW-DF2's lattice (a = 5.570, b = 3.107, c = 6.393 Å), and is 7.0 Å thick, with its lowest 50% of atoms held and Si outermost. In rev-vdW-DF2 it had the lowest surface energy of 38 endings of 9 low-index faces that aren't polar, each in its smallest cell, at chemical potentials midway between those of the film's equilibria with its two neighbouring solids. In rev-vdW-DF2's tests of this slab with Cl, CO and an adatom, a finer k-mesh than the energies' moved an energy of adsorption by up to 0.02 eV (1.2%), and more held layers by 0.05 eV (3.8%), where the percentages are of those energies' mean size. The film is taken to be this form of the crystal, though it may grow in another, or be amorphous.", "method": "Plane-wave PAW DFT in our DFT code. rev-vdW-DF2 made the structures and vibrations, from starts that learned potentials proposed, and r²SCAN+rVV10, optB88-vdW and RPBE are single points on those structures. optB88-vdW is close kin to rev-vdW-DF2, so their agreement shows little, and RPBE has no dispersion, so it binds large fragments too weakly. A star marks what is adsorbed. Each fragment is alone in its cell on a clean face, where a film that grows is crowded and rough. Energies are electronic, with no zero-point energy unless they say so. The slab is Rh48Si48, with its lowest 48 atoms held, in a cell of 1.58 nm² by 25 Å, with a dipole correction. Its k-mesh is 2×2 shifted for structures and 2×2 shifted for energies, which are extrapolated from a Gaussian smearing of 0.2 eV. Each energy had a search for lower electronic states. rev-vdW-DF2's also tested for a magnet, and the other methods have spin only where it found one. Wavenumbers are with the slab held still, so by the reduced mass the stretch of a bond to one of its atoms is too low, by up to about half where that atom is much the lighter. Reactants and products are each at their lowest found, and apart, from runs that aren't among those timed here. Atoms count as bonded within 1.22 times the sum of their covalent radii plus 0.1 Å, and hollows of different stacking aren't told apart.", "search": "The learned potential PET-MAD began 32 scans, and refined the lowest, which it also tried at 24 other places. Another learned potential climbed from 32 copies of the lowest tops. DFT tried 3 of the lowest paths, and a lower one may exist. Moves between sites and conformers are taken to be faster than the step. One calculator jumped between all these structures, which is the likely cause of any warning on its trajectory's energy.", "known_errors": ["Against 15 barriers of small molecules on Ru, Rh, Ir and NiAl, derived from measurements (three are those of functionals that match molecular beams, one of them RPBE), the mean absolute error was 0.41 eV (46% of the mean size) in rev-vdW-DF2, 0.50 (55%) in r²SCAN+rVV10, 0.35 (39%) in optB88-vdW and 0.16 (18%) in RPBE. On average rev-vdW-DF2 put the 7 from the gas 0.56 eV (77%) too low, the 5 splittings on the surface 0.29 eV (31%) too low and the 3 recombinations 0.28 eV (22%) too high. In rev-vdW-DF2, 29 differences between them of over 0.2 eV (0.87 on average) were 58% off, and 86% had the right sign. So rev-vdW-DF2 missed our pass mark (0.2 eV and 25%, with differences under 50% off and 85% right in sign). RPBE met it. Trends between faces are barely tested. No measured case had a halogen, a precursor or a large ligand, or was on Mo or a silicide.", "In all 26 whole reactions that were checked against tabulated enthalpies (of metal halides, carbonyls and RuO₄), all four methods put the way from the gaseous precursor to the film too far uphill, by a mean 1.6 to 1.9 eV a molecule (47% to 57% of the mean size). Their spread doesn't show this error, and how it's shared among the steps is unknown.", "A random 162 steps were searched again on PET-MAD alone, about three times as hard and from another seed. In rev-vdW-DF2 its top was over 0.1 eV lower (about 14% of a typical barrier) in 24, and that much higher in 11. Only 10 of the lower ones were converged saddles that lead to the products, and those were at most 0.5 eV lower.", "As a test of the program alone, VASP made r²SCAN+rVV10 single points on the same structures for 1099 steps of smaller fragments without spin. Its barriers differed from our DFT code's by a mean 0.004 eV (0.6% of their mean size), and by at most 0.03."], "outcome": "In DFT a rough band between a minimum of the reactants and one of the products showed no saddle above both, so the top is the highest minimum on it.", "top_above_the_reactants_eV": {"rev-vdW-DF2": 1.13, "r²SCAN+rVV10": 1.25, "optB88-vdW": 1.08, "RPBE": 0.59, "range": "0.66 eV, 65% of their mean size (0.17 eV without RPBE)"}, "reaction_energy_eV": {"rev-vdW-DF2": 0.74, "r²SCAN+rVV10": 0.87, "optB88-vdW": 0.75, "RPBE": 0.72, "range": "0.15 eV, 19% of their mean size (0.13 eV without RPBE)", "signs": "agree"}, "rates": {"about": "By transition-state theory, at kT/h over the highest in free energy of the top and the two sides, with no tunnelling, diffusion or count of equivalent paths. Where two fragments meet, a constant is per site, and is to be multiplied by both coverages. The adsorbate's atoms vibrate harmonically on a rigid slab, with imaginary modes and those under 50 cm⁻¹ raised to that, which understates the entropy of what is loosely bound.", "°C": [200, 300, 400], "forward": {"rev-vdW-DF2_zero_point_change_to_the_top_eV": -0.02, "rev-vdW-DF2_prefactor_over_the_top_at_300_°C_per_s": "1.2e+14", "log10_rate_constant_per_s": {"rev-vdW-DF2": [2.1, 4.3, 5.9], "r²SCAN+rVV10": [0.9, 3.3, 5.0], "optB88-vdW": [2.7, 4.8, 6.3], "RPBE": [6.2, 7.7, 8.7], "range": [5.3, 4.4, 3.7], "range_without_RPBE": [1.8, 1.5, 1.3]}}, "backward": {"rev-vdW-DF2_zero_point_change_to_the_top_eV": -0.01, "rev-vdW-DF2_prefactor_over_the_top_at_300_°C_per_s": "2.2e+13", "log10_rate_constant_per_s": {"rev-vdW-DF2": [9.1, 9.9, 10.5], "r²SCAN+rVV10": [9.2, 10.0, 10.6], "optB88-vdW": [9.8, 10.4, 10.9], "RPBE": [13.0, 13.1, 13.1], "range": [3.9, 3.2, 2.6], "range_without_RPBE": [0.7, 0.5, 0.4]}}}, "in_rev-vdW-DF2": {"apart": {"Rh(CH3NC(CH2)NCH3)*": "Rh to 4 Rh and 2 Si; C to 1 Si; N to 1 Si", "Rh*": "Rh to 4 Rh and 2 Si", "CH3NC(CH2)NCH3*": "C to 1 Rh; N to 1 Si (×2)"}, "along_the_path": {"before": {"eV_against_the_top_on_the_structures_mesh": -1.11, "parting_Rh1–N11_Å": 2.11, "bonded": "Rh to 4 Rh and 2 Si; C to 1 Si; N to 1 Si"}, "top": {"eV_against_the_top_on_the_structures_mesh": 0.0, "parting_Rh1–N11_Å": 4.43, "bonded": "Rh to 4 Rh and 2 Si; C to 1 Si; N to 1 Si"}, "after": {"eV_against_the_top_on_the_structures_mesh": 0.0, "parting_Rh1–N11_Å": 4.43, "bonded": "Rh to 4 Rh and 2 Si; C to 1 Si; N to 1 Si"}}, "at_the_top": {"bonds_to_the_slab_Å": {"Rh1–Si(s)": [2.22, 2.35], "Rh1–Rh(s)": [2.66, 2.81, 2.87, 2.91], "C2–Si(s)": [1.91], "N6–Si(s)": [1.77]}, "own_bonds_Å": {"C2–C5": 1.53, "C5–N6": 1.42, "N6–C7": 1.47, "C5–N11": 1.29, "N11–C12": 1.45}, "bader_charge_e": -1.95, "bader_charges_e": {"Rh1": -0.6, "C2": -0.65, "C5": 1.0, "N6": -1.4, "C7": 0.32, "N11": -1.11, "C12": 0.36}, "work_function_eV": {"clean": 4.84, "with_it": 4.72}, "d_band_centre_of_the_bonded_atoms_when_clean_eV": -2.07, "largest_move_of_a_slab_atom_Å": 0.33, "wavenumbers_cm-1": "33 58 95 116 120 142 145 189 191 198 210 275 307 352 466 496 573 694 717 825 1016 1026 1053 1084 1107 1120 1142 1172 1219 1351 1379 1393 1399 1431 1436 1454 1575 2882 2890 2909 2927 2935 2981 3011 3014", "structure_Å": "Rh1 0.00 0.00 0.86; C2 4.01 1.03 2.13; H3 4.97 1.22 2.64; H4 3.35 1.86 2.45; C5 3.45 -0.26 2.74; N6 3.33 -1.47 2.03; C7 3.06 -2.65 2.87; H8 3.11 -3.55 2.24; H9 2.06 -2.59 3.35; H10 3.81 -2.71 3.67; N11 3.13 -0.31 3.98; C12 3.26 0.85 4.84; H13 2.96 0.58 5.85; H14 4.31 1.22 4.88; H15 2.63 1.70 4.51; Si(s) 0.09 -0.10 -1.49; Rh(s) 0.28 2.30 -0.84; Rh(s) 0.83 -2.29 -0.75; Rh(s) -1.84 -1.29 -0.57; Rh(s) 2.32 0.29 -0.70; Si(s) -1.76 1.22 0.28; Si(s) 4.32 1.32 0.27; Si(s) 3.11 -1.72 0.29"}}, "notes": ["In RPBE the top lies below the reactants or the products, so the barrier is only the rise to the higher of those."], "run_times": ["a search for a fragment's poses with the learned potential PET-MAD (111 atoms): 796 s on 16 vCPUs (AMD EPYC).", "a search for a step's saddles with the learned potential PET-MAD (111 atoms): 1,942 s on 16 vCPUs (AMD EPYC).", "rev-vdW-DF2 search for a saddle and its ends in our DFT code, with the learned potential PET-MAD choosing the steps, 2 runs (111 atoms): 1,461 to 2,369 s each on 16 vCPUs (AMD EPYC, Intel Xeon).", "rev-vdW-DF2 relaxation of a slab in our DFT code (96 atoms): 34 s on 16 vCPUs (AMD EPYC).", "rev-vdW-DF2 single point on a slab in our DFT code, with a search for lower electronic states, 3 runs (96 to 111 atoms): 30 to 312 s each on 16 vCPUs (AMD EPYC).", "r²SCAN+rVV10 single point on a slab in our DFT code, with a search for lower electronic states, 2 runs (96 to 111 atoms): 138 to 456 s each on 16 vCPUs (AMD EPYC, Intel Xeon).", "optB88-vdW single point on a slab in our DFT code, with a search for lower electronic states, 2 runs (96 to 111 atoms): 26 to 41 s each on 16 vCPUs (AMD EPYC).", "RPBE single point on a slab in our DFT code, with a search for lower electronic states, 2 runs (96 to 111 atoms): 19 to 29 s each on 16 vCPUs (AMD EPYC).", "searches for saddles and their ends with a learned potential, and not DFT (111 atoms): 20 s on one shared H100.", "rev-vdW-DF2 force constants of an adsorbate by finite differences in our DFT code, 3 runs (111 atoms): 643 to 1,263 s each on 16 vCPUs (AMD EPYC, Intel Xeon)."]}